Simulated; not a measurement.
{"formula": "Co5Ni", "space_group": "Cm", "property": "relaxed structure and formation energy", "method": {"name": "r²SCAN", "program": "dft", "known_error": "On magnetic metals in our tests, it missed measured formation enthalpies by 0.08 eV per atom and volumes by 2% on average. Its competing phases and elements may have used any of our builds. Put on one zero, their energies agreed within 0.13 meV per atom in nine of ten, but about one magnetic run in fifty ended in another state."}, "notes": ["A learned potential took the relaxation's first steps, and DFT finished it. No distortion of lower symmetry was looked for, except any that an order of spins or orbitals brings, so the crystal may be unstable against one.", "The hull is built from a list of measured and predicted phases of these elements, in the same method. Most of those were relaxed by a learned potential and then loosely by DFT, which in a few left the potential's cell as it was.", "In our tests the cohesive energies of 22 transition metals missed by 0.4 eV per atom on average, and a compound carries its elements' errors in proportion.", "The states at the Fermi level are averaged over about 0.1 eV.", "A label such as Co1 counts that element's sites, in the structure's order.", "The formation energy is relative to ferromagnetic fcc Co (lower in r²SCAN than its usual form) and ferromagnetic fcc Ni.", "r²SCAN puts the magnetic metals Cr, Fe and Co too low in energy beside many of their compounds, so one that has been made can seem unstable, most of all where that element is among its competing phases. In our tests, the formation energies of CoSb, Co₂P, Zr₂Co, HfCo₂, FeGe, FeSi and Cr₃Si lay about 0.1 to 0.2 eV per atom above measured ones, but those of Pt's alloys with Cr or Fe (CrPt₃, FePt, FePt₃ and Fe₃Pt) lay about as far below.", "r²SCAN can give a metal moments that are too large, or that the real one lacks, and can choose the wrong order."], "values": {"formation_energy_eV_per_atom": 0.013, "energy_above_hull_meV_per_atom": 27, "cohesive_energy_eV_per_atom": 4.7, "band_gap_eV": 0.0, "states_at_fermi_level_per_eV_per_atom": 0.78, "unenhanced_sommerfeld_coefficient_mJ_per_K2_per_mol_of_atoms": 1.84, "density_g_per_cm3": 9.2, "volume_Å3_per_atom": 10.63, "magnetic_order": "ferromagnetic", "kind_of_order_is_decided_in_this_method": true, "net_moment_μB_per_formula_unit": 9.69, "dimensions_of_bonding": 3, "is_polar": true, "nearest_neighbours_Å": {"Co–Co": 2.44, "Co–Ni": 2.46}, "neighbours": {"Co1": "9 Co at 2.45 to 2.49 Å and 3 Ni at 2.46 Å [anticuboctahedron]", "Co2": "10 Co at 2.44 to 2.48 Å and 2 Ni at 2.48 Å [anticuboctahedron]", "Co3": "10 Co at 2.44 to 2.49 Å and 2 Ni at 2.46 Å [anticuboctahedron]", "Co4": "10 Co at 2.44 to 2.49 Å and 2 Ni at 2.48 Å [anticuboctahedron]", "Co5": "11 Co at 2.45 to 2.48 Å and 1 Ni at 2.46 Å [anticuboctahedron]", "Ni": "10 Co (6 at 2.46 and 4 at 2.48 Å) and 2 Ni at 2.46 Å [anticuboctahedron]"}, "lowest_mixture_of_other_formulas": [{"formula": "Co3Ni", "space_group": "P6_3/mmc", "share_of_atoms": 0.667, "formation_energy_eV_per_atom": -0.021, "structure_is_from": "the Materials Project"}, {"formula": "Co", "share_of_atoms": 0.333}], "energy_above_that_mixture_meV_per_atom": 27}, "structure": {"cell": {"a": 9.095, "b": 2.463, "c": 5.887, "beta": 104.75}, "sites": [["Co", "2a", 0, 0, 0], ["Co", "2a", 0.0569, 0, 0.6142], ["Co", "2a", 0.332, 0, 0.6663], ["Co", "2a", 0.3876, 0, 0.2827], ["Co", "2a", 0.6657, 0, 0.3328], ["Ni", "2a", 0.7233, 0, 0.9468]], "relaxed_in": "r²SCAN", "before_relaxation": {"source": "a calculated one from the Alexandria database", "space_group": "Cm", "cell": {"a": 9.141, "b": 2.507, "c": 5.888, "beta": 104.67}, "sites": [["Co", "2a", 0, 0, 0], ["Co", "2a", 0.0552, 0, 0.6081], ["Co", "2a", 0.3339, 0, 0.6657], ["Co", "2a", 0.3888, 0, 0.2788], ["Co", "2a", 0.6671, 0, 0.3331], ["Ni", "2a", 0.7217, 0, 0.9427]]}}, "notes_on_the_results": {"notes": ["Another structure of this formula, one from Alexandria in space group P-62m, lies 4 meV per atom below the crystal, which counts as a tie, and has nearly the same volume."]}, "run_times": {"relaxation_and_ground_state": ["The learned potential PET-OMat, first guess at the structure, which DFT may not use (6 atoms): 9 s on 4 vCPUs (AMD EPYC).", "r²SCAN single point, 23 runs (6 atoms): from 13 s (144 k-points, spin-polarised) to 96 s (768 k-points, spin-polarised, light settings) on 4 vCPUs (AMD EPYC), summing to 19 min.", "r²SCAN single point, 26 runs (spin-polarised): from 11 s (12 atoms, 392 k-points, light settings) to 45 s (12 atoms, 900 k-points) on 16 vCPUs (AMD EPYC), summing to 8.4 min.", "r²SCAN relaxation, 5 runs (spin-polarised): from 26 s (6 atoms, 750 k-points, 6 steps) to 44 s (12 atoms, 405 k-points, 7 steps) on 16 vCPUs (AMD EPYC), summing to 2.8 min.", "r²SCAN single point with band energies, 2 runs (6 atoms, 1,536 k-points, spin-polarised): 33 s (bands at 437 k-points) and 50 s (bands at 436 k-points) on 16 vCPUs (AMD EPYC).", "Together these used 4.6 vCPU-hours."]}}